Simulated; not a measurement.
{"formula": "TiW", "space_group": "P4/nmm", "property": "optical response and colour of a metal", "method": {"name": "r²SCAN", "program": "dft", "known_error": "In our tests on 21 metals, its reflectance near 633 nm missed the measured one by 4 percentage points in the median, but by 19 to 28 in copper, TiN and AuAl₂, and in an earlier test by 38 in VN."}, "notes": ["The spectrum is that of independent particles, without local fields or spin–orbit coupling. The free electrons' damping isn't calculated, but taken as 0.1 eV. The transitions between bands are smeared by 0.1 eV, and their lifetimes, which would smooth peaks and dips, are left out.", "A reflectance is a flat surface's at normal incidence, and the colour is that of its mirror reflection in daylight. They and ε are means over polarisations. The film is free-standing and has that mean ε, and the sunlight is AM1.5G. The sphere is far smaller than the wavelength, and a value for a range is a mean over photon energy.", "These are the figures of the magnetic order that is given, and can change much with that order. The plasma energy and colour can be far off if the moments are false.", "The lowest plasmon is taken as the first energy at which ε₁ rises through zero with an ε₂ under 2, or under 5 if that zero is sharp. The strongest peak of energy loss can lie far higher. Over 8 eV ε₁ often grazes zero, so the plasmon can be many eV wide, and another zero could have counted. Its energy hasn't been tested against measurement.", "The remaining notes are on the crystal's structure and ground state.", "r²SCAN can give a metal moments that are too large, or that the real one lacks, and can choose the wrong order."], "values": {"unscreened_plasma_energy_of_free_electrons_eV": 5.21, "least_unscreened_plasma_energy_over_polarisations_eV": 4.28, "polarisation_of_plasmon_and_onset": "across c", "lowest_plasmon_eV": 14.8, "interband_onset_eV": null, "reflectance_percent": {"450 nm": 51, "550 nm": 55, "633 nm": 56, "650 nm": 56}, "permittivity_at_633_nm": {"ε1": 2.8, "ε2": 26}, "interband_ε2": {"0.5 eV": 40, "0.75 eV": 39, "1 eV": 41, "1.25 eV": 29, "1.5 eV": 28, "2 eV": 25, "3 eV": 18, "5 eV": 17}, "colour_CIELAB": {"L*": 79, "a*": 0, "b*": 4, "C*": 4}, "sunlight_absorbed_by_an_opaque_piece_percent": 41, "daylight_through_a_10_nm_film_percent": 19, "width_of_hyperbolic_range_eV": 0.0, "absorption_of_a_small_sphere_in_water_um2_per_um3": {"400 to 700 nm": 12, "700 to 1350 nm": 4.5}, "mean_interband_ε2_from_800_to_2500_nm": 35}, "structure": {"origin_choice": 2, "cell": {"a": 3.165, "c": 6.556}, "sites": [["Ti", "2c", 0.25, 0.25, 0.1406], ["W", "2c", 0.25, 0.25, 0.6156]], "relaxed_in": "r²SCAN", "starting_structure": "a calculated one from the Open Quantum Materials Database"}, "ground_state": {"method": "r²SCAN", "program": "dft", "energy_above_hull_meV_per_atom": 60, "magnetic_order": "ferromagnetic"}, "notes_on_the_results": {"notes": ["The free electrons' plasma energy is 5.21 eV (5.6 across c and 4.3 along c). The plasmon is given for light polarised across c, where the crystal conducts best. That polarisation's ε₁ first rises through zero at 1.67 eV, but with an ε₂ of 23 that is too damped to count as a plasmon. The lowest zero that is sharp, or has little loss, is the plasmon at 14.80 eV.", "Up to 8 eV, the mean ε₂ of the transitions between bands has a local peak of 20 at 4.5 eV. For light polarised across c, the ε₂ of the transitions between bands is already over 1 at 0.3 eV, the lowest energy that is looked at, so no onset is given. A clear window, in which it stays under 1 just above the plasmon, is looked for only where the plasmon lies under 5 eV.", "At 633 nm, depending on the polarisation, it reflects 55% across c and 58% along c, a contrast of 3 points.", "The absorption of a small sphere of it in water has no strong, clear peak between 0.5 and 5 eV, but rises to 31 μm² per μm³ by 5 eV. The sphere's plasmon needs ε₁ near −3.5 and a small ε₂.", "From 0.67 eV to 1.66 eV, ε₁ is negative for one polarisation and positive for another, and that is the widest of several such stretches. But to count as hyperbolic it has to be larger in size than ε₂ in both, and no such range is 0.05 eV wide. Within that stretch it comes nearest at 1.15 eV, where ε is −15 + 35i across c and 12 + 28i along c.", "The remaining notes are on the crystal's structure and ground state.", "Another structure of this formula, one from OQMD in space group Cmmm, lies 15 meV per atom below the crystal."]}, "run_times": {"this_property": ["r²SCAN single point with independent-particle optics (4 atoms, 3,468 k-points, 41 empty bands, spin-polarised): 15 min on 4 vCPUs (AMD EPYC)."]}}